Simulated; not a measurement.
{"formula": "C24H48N2O2", "space_group": "P-1", "property": "effective masses", "method": {"name": "r²SCAN+rVV10 without spin–orbit coupling or phonons, as the bare bands' conductivity masses, averaged over each edge's carriers at 300 K", "program": "The DFT code and BoltzTraP2 26.3.1"}, "notes": ["A carrier's mass is the harmonic mean over directions.", "The distance to the next band is the least at one k-point, among the states within 0.1 eV of the edge.", "A density-of-states mass gives the effective density of states at 300 K, and can lie under the conductivity mass where a band isn't parabolic.", "Values are capped at 50 mₑ. A heavier mass is only rough, and the interpolation's noise can make it far too light.", "Coordinates of k are in the reciprocal axes of the conventional cell.", "The remaining notes are on the crystal's structure and ground state.", "In a crystal of molecules, the gap in r²SCAN+rVV10 was typically 35 to 45% narrower than by G₀W₀ in our tests."], "caution": "Some of these results are doubtful; see the notes after them.", "values": {"electron_mass_mₑ": 2.2, "electron_masses_by_direction_mₑ": {"at 20° from a": 1.7, "at 6° from [1−11]": 1.8, "at 7° from [1−1−1]": 3.9}, "electron_density_of_states_mass_mₑ": 2.9, "effective_density_of_conduction_states_at_300_K_per_cm3": 1.2e+20, "conduction_bottom_at": "near k = (0.09, −0.24, 0.01)", "distance_to_the_next_conduction_band_eV": 0.04, "hole_mass_mₑ": "over 50", "hole_masses_by_direction_mₑ": {"along a": 23, "at 3° from the normal to the ab plane": "over 50", "normal to the ac plane": "over 50"}, "hole_density_of_states_mass_mₑ": 15, "effective_density_of_valence_states_at_300_K_per_cm3": 1.5e+21, "valence_top_at": "zone-boundary point k = (0.5, 0, 0.5)", "distance_to_the_next_valence_band_eV": 0.42}, "structure": {"cell": {"a": 5.094, "b": 10.122, "c": 11.069, "alpha": 84.75, "beta": 79.75, "gamma": 80.05}, "sites": [["C", "2i", 0.0159, 0.4105, 0.1563], ["C", "2i", 0.0161, 0.1817, 0.2664], ["C", "2i", 0.0494, 0.6668, 0.72], ["C", "2i", 0.3122, 0.3701, 0.1011], ["C", "2i", 0.3102, 0.1383, 0.2086], ["C", "2i", 0.3493, 0.3495, 0.5907], ["C", "2i", 0.3794, 0.2191, 0.0873], ["C", "2i", 0.3734, 0.8963, 0.288], ["C", "2i", 0.3653, 0.211, 0.5438], ["C", "2i", 0.3868, 0.7562, 0.2438], ["C", "2i", 0.3867, 0.1009, 0.647], ["C", "2i", 0.4066, 0.6471, 0.348], ["H", "2i", 0.0291, 0.8725, 0.644], ["H", "2i", 0.032, 0.4809, 0.8338], ["H", "2i", 0.0688, 0.3618, 0.3446], ["H", "2i", 0.1128, 0.8472, 0.793], ["H", "2i", 0.1102, 0.6131, 0.907], ["H", "2i", 0.1219, 0.9719, 0.1007], ["H", "2i", 0.164, 0.3717, 0.6579], ["H", "2i", 0.1855, 0.9194, 0.3538], ["H", "2i", 0.2622, 0.6392, 0.6795], ["H", "2i", 0.1902, 0.2063, 0.5005], ["H", "2i", 0.2026, 0.1147, 0.7162], ["H", "2i", 0.2121, 0.7537, 0.1994], ["H", "2i", 0.2228, 0.6622, 0.4173], ["H", "2i", 0.2612, 0.1918, 0.0225], ["H", "2i", 0.3593, 0.4233, 0.0115], ["H", "2i", 0.3367, 0.4272, 0.5156], ["H", "2i", 0.4007, 0.0026, 0.611], ["H", "2i", 0.4164, 0.5487, 0.3124], ["H", "2i", 0.44, 0.1585, 0.2722], ["H", "2i", 0.4394, 0.4, 0.1607], ["H", "2i", 0.4337, 0.2631, 0.8274], ["H", "2i", 0.4068, 0.8105, 0.9507], ["H", "2i", 0.4566, 0.8068, 0.5283], ["H", "2i", 0.4538, 0.0217, 0.8735], ["O", "2i", 0.0282, 0.0427, 0.9439], ["N", "2i", 0.3617, 0.9951, 0.1819]], "relaxed_in": "r²SCAN+rVV10", "starting_structure": "a measured one from the Crystallography Open Database"}, "ground_state": {"method": "r²SCAN+rVV10", "program": "dft", "energy_above_hull_meV_per_atom": 99, "magnetic_order": "none"}, "notes_on_the_results": {"notes": ["Holes, whose edge lies at the zone-boundary point k = (0.5, 0, 0.5): 23.3 mₑ along a, 2300 at 3° from the normal to the ab plane and 13000 normal to the ac plane, with a harmonic mean of 69. Their density-of-states mass, with all bands and valleys, is 15.2 mₑ. At the edge's own wavevector, the next band lies 0.66 eV lower. Among the states within 0.1 eV of the edge, that vertical distance falls to about 0.42 eV.", "HSE06 puts the conduction bottom at Γ, so the electrons' masses may differ from these.", "HSE06 puts the valence top at zone-boundary point k = (0, 0.5, 0.5), so the holes' masses may differ from these.", "The remaining notes are on the crystal's structure and ground state.", "Its volume ends 6% smaller than in the measured structure from which it began. The calculation leaves out thermal and zero-point expansion."], "on_the_method": {"known_error": "We have no test on crystals of molecules or on bands as narrow as its holes', whose masses depend strongly on the functional, and whose real carriers often hop as small polarons."}}, "run_times": {"this_property": ["r²SCAN+rVV10 single point with band energies, 7 runs (76 atoms, 20 k-points): from 8 s (bands at 1 k-point) to 55 s (bands at 320 k-points) on 16 vCPUs (AMD EPYC), summing to 3.5 min.", "BoltzTraP2, band interpolation and Boltzmann transport (76 atoms, 5 bands, 559 irreducible k-points): 24 s on 4 vCPUs (AMD EPYC).", "Together these used 58 vCPU-minutes."]}}